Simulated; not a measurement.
{"about": "The threshold displacement energy is the least kinetic energy that one atom of a crystal has to be given for a defect to be left behind. It decides which ions and electrons damage the crystal in plasma etching, ion implantation and electron microscopy, and it depends strongly on the direction of the kick.", "case": "C, bonded to 4 Si, in SiC (4H structure), kicked in one direction (about 3° off [0 0 0 −1], 3° from pointing at a bonded neighbour)", "series": ["Displacing C, bonded to 4 Si, in SiC (4H structure), as the kick's direction (indexed in hexagonal axes) changes", "Displacing an atom X, bonded to 4 A, in crystals AX of the 4H structure, with the kick's direction fixed (about 3° off [0 0 0 −1], 3° from pointing at a bonded neighbour), as the crystal changes"], "method": "Born–Oppenheimer molecular dynamics in r²SCAN, in VASP (plane waves to 400 eV, the PAW files Si_GW, C_GW_new, the Γ point alone, no spin, and Gaussian smearing of 0.1 eV), in a cell of 192 atoms at the lattice constants of r²SCAN. One atom of the relaxed crystal is given the kick, and our own velocity Verlet integrator moves the atoms on VASP's forces. Friction on the half of the atoms that lie farthest from the kick stands in for the rest of the crystal. A trajectory ends once every atom is back on a site of its own element, though not necessarily its first one, or once the damage has stopped changing. What is left is then relaxed, and counts as damage if an atom is still out of place and the cell lies over 0.5 eV above the perfect one. The kick is raised in strides of 20%, or more while no atom gets far, and the first stride that leaves damage is halved. Where an atom first went over 1.8 bonds and came back, at under two thirds of the threshold, the kicks 9.5% on either side are tried too. Of this element's two sites, the struck one is that with an atom of the other element 3.15 Å away along c.", "limits": "The nuclei are classical and start at rest, with no thermal or zero-point motion, which would blur the threshold. The electrons stay in their lowest state without spin, so excited states and doping play no part. The cell as a whole is neutral, though a vacancy and an interstitial in it can take opposite charges. Damage counts as lasting if it's still there at the end, however small the barrier to its healing, so much of it may not survive at room temperature. A stronger kick doesn't always leave more damage, and a narrow window of damage can be missed between the kicks that were tried, or below them.", "tests_of_the_method": "The cell's size, the friction and the rules for ending a trajectory were tested without DFT, on 180 thresholds in eight classical models of Si, diamond, SiC, GaN, CdTe, quartz and MgO, against longer runs in cells of about 4,000 atoms with no friction, and with the damage relaxed in both. Of the thresholds for any damage, 60% were the same and 86% within 20%, but 8% differed by over a factor of 1.5, and those for a vacancy and an interstitial did about as well. In the same models a search in steps of 9.5% found a lower window of damage in a tenth of the cases, a median 30% lower. The PAW files' errors at short range are from two free atoms' energy in r²SCAN, in VASP at 400 eV, less that with all electrons, in PySCF. Of 24 relaxed vacancy–interstitial pairs that were drawn at random (in Al2O3, AlN, GaAs, Ge, MgO, Si3N4, SiC, SiGe, SiO2), and run for 0.5 ps at about 250 K, 24 lasted. ", "lab_check": "In tetrahedral semiconductors this method passed its check against measurements. It sets r²SCAN's least threshold for a vacancy and an interstitial, over 10 to 16 directions, against one study's least threshold for each atom, as measured by irradiation with electrons: Si in Si, 10.4 against 12.9 eV (−19%, Loferski and Rappaport, Phys. Rev. 111, 432 (1958)); Ge in Ge, 9.52 against 14.5 eV (−34%, Loferski and Rappaport, Phys. Rev. 111, 432 (1958)); C in diamond, 31.1 against 35 eV (−11%, Phys. Rev. B 14, 3690 (1976)); C in SiC (3C), 18 against 21 eV (−14%, Limoge, C. R. Physique 9, 370 (2008)); As in GaAs, 10.4 against 10 eV (+4%, Barry et al., IEEE Trans. Nucl. Sci. 37, 1726 (1990)); P in InP, 10.4 against 8 eV (+30%, Massarani and Bourgoin, Phys. Rev. B 34, 2470 (1986)); Ga in GaN, 23.7 against 19 eV (+25%, IEEE Trans. Nucl. Sci. (2002)). The median error is 19%, against a pass mark of 25%. Of the 13 pairs whose measured values differ by a factor of 1.5 or more, 11 are in the right order, against a mark of 80%, and the error in their log ratios is 32% of those ratios' size, against a mark of 50%. Our rule for an empty site was changed after InP's first results had been seen. That is 7 of the 14 atoms that were planned, and the rest were left out for their cost and their little use in chips. Indium in InP wasn't among them, as its two measurements disagree (3 to 4 eV, and 6.7), but our 10.4 eV is at least 55% over both, and with 6.7 the pairs' order would just miss its mark. Our damage may be among any element and has to last only a picosecond or less, whereas a measurement is put down to one element, and sees only defects that last far longer.", "crystal_in_r²SCAN": {"name": "SiC (4H structure)", "axes_in_which_directions_are_indexed_Å": {"a": [3.077, 0.0, 0.0], "b": [-1.539, 2.665, 0.0], "c": [0.0, 0.0, 10.075]}, "volume_per_atom_Å³": 10.33, "masses_Da": {"Si": 28.08, "C": 12.01}, "shortest_distance_between_the_supercell's_images_Å": 13.7, "the_struck_atom's_bonds_Å": {"Si": [1.88, 1.89, 1.89, 1.89]}, "the_struck_atom's_Bader_charge": -2.74, "mean_Bader_charges": {"Si": 2.74, "C": -2.74}}, "direction": {"name": "about 3° off [0 0 0 −1], 3° from pointing at a bonded neighbour", "unit_vector": [0.017, -0.049, -0.999], "atoms_near_its_line": [{"element": "Si", "ahead_Å": 1.89, "aside_Å": 0.1}, {"element": "C", "ahead_Å": 2.44, "aside_Å": 1.88}, {"element": "C", "ahead_Å": 2.49, "aside_Å": 1.81}, {"element": "C", "ahead_Å": 2.6, "aside_Å": 1.65}, {"element": "Si", "ahead_Å": 4.38, "aside_Å": 1.84}, {"element": "Si", "ahead_Å": 4.49, "aside_Å": 1.56}]}, "threshold_displacement_energy_in_r²SCAN": {"for_any_lasting_damage": {"eV": 93.0, "between_eV": [88.7, 97.2]}, "for_a_vacancy_and_an_interstitial": {"eV": 93.0, "between_eV": [88.7, 97.2]}, "about": "Each is the middle of the two kicks that it lies between. The second needs an empty site: one that is left over when as many sites as possible are each given an atom of their own, within 0.8 of their shortest bond, or 0.65 for an atom of another element that has a nearer site. The second is usually sought up to three times the first, or 153 eV. The first also counts switched bonds and swapped atoms, if they cost over 0.5 eV. Either counts damage among any of the crystal's elements, and not only the struck one."}, "kicks_tried_in_r²SCAN": [{"kick_eV": 11.9, "outcome": "no damage: the crystal healed", "farthest_move_of_the_struck_atom_Å": 1.08, "most_kinetic_energy_of_another_atom_eV": 5.7, "fs": 115, "steps": 52, "drift_in_energy_as_percent_of_the_kick": 1.4}, {"kick_eV": 14.3, "outcome": "no damage: the crystal healed", "farthest_move_of_the_struck_atom_Å": 1.19, "most_kinetic_energy_of_another_atom_eV": 7.1, "fs": 114, "steps": 55, "drift_in_energy_as_percent_of_the_kick": 0.6}, {"kick_eV": 17.2, "outcome": "no damage: the crystal healed", "farthest_move_of_the_struck_atom_Å": 1.29, "most_kinetic_energy_of_another_atom_eV": 9.0, "fs": 110, "steps": 58, "drift_in_energy_as_percent_of_the_kick": 0.5}, {"kick_eV": 20.6, "outcome": "no damage: the crystal healed", "farthest_move_of_the_struck_atom_Å": 1.37, "most_kinetic_energy_of_another_atom_eV": 11.1, "fs": 82, "steps": 58, "drift_in_energy_as_percent_of_the_kick": -0.5}, {"kick_eV": 24.8, "outcome": "no damage: the crystal healed", "farthest_move_of_the_struck_atom_Å": 1.45, "most_kinetic_energy_of_another_atom_eV": 13.9, "fs": 78, "steps": 61, "drift_in_energy_as_percent_of_the_kick": -0.2}, {"kick_eV": 29.7, "outcome": "no damage: the crystal healed", "farthest_move_of_the_struck_atom_Å": 1.52, "most_kinetic_energy_of_another_atom_eV": 17.4, "fs": 75, "steps": 64, "drift_in_energy_as_percent_of_the_kick": 0.0}, {"kick_eV": 35.7, "outcome": "no damage: the crystal healed", "farthest_move_of_the_struck_atom_Å": 1.59, "most_kinetic_energy_of_another_atom_eV": 21.6, "fs": 120, "steps": 101, "drift_in_energy_as_percent_of_the_kick": -0.2}, {"kick_eV": 42.8, "outcome": "no damage: the crystal healed", "farthest_move_of_the_struck_atom_Å": 1.66, "most_kinetic_energy_of_another_atom_eV": 26.7, "fs": 102, "steps": 94, "drift_in_energy_as_percent_of_the_kick": 0.0}, {"kick_eV": 51.4, "outcome": "no damage: the crystal healed", "farthest_move_of_the_struck_atom_Å": 1.75, "most_kinetic_energy_of_another_atom_eV": 33.1, "fs": 103, "steps": 97, "drift_in_energy_as_percent_of_the_kick": 0.1}, {"kick_eV": 61.6, "outcome": "no damage: the crystal healed", "farthest_move_of_the_struck_atom_Å": 1.87, "most_kinetic_energy_of_another_atom_eV": 40.5, "fs": 113, "steps": 91, "drift_in_energy_as_percent_of_the_kick": -0.3}, {"kick_eV": 74.0, "outcome": "no damage: the crystal healed", "farthest_move_of_the_struck_atom_Å": 3.01, "most_kinetic_energy_of_another_atom_eV": 49.9, "fs": 339, "steps": 209, "drift_in_energy_as_percent_of_the_kick": -0.6}, {"kick_eV": 88.7, "outcome": "no damage: the crystal healed", "farthest_move_of_the_struck_atom_Å": 3.49, "most_kinetic_energy_of_another_atom_eV": 61.0, "fs": 324, "steps": 215, "drift_in_energy_as_percent_of_the_kick": -0.6}, {"kick_eV": 97.2, "outcome": "damage (empty sites: 1 C; atoms between sites or sharing one: 2 C; atoms on another element's site: 1 C and 1 Si)", "farthest_move_of_the_struck_atom_Å": 3.73, "most_kinetic_energy_of_another_atom_eV": 67.3, "stored_energy_eV": 17.92, "fs": 445, "steps": 246, "drift_in_energy_as_percent_of_the_kick": -1.1}, {"kick_eV": 106.0, "outcome": "damage (empty sites: 1 C and 1 Si; atoms between sites or sharing one: 2 C and 1 Si)", "farthest_move_of_the_struck_atom_Å": 5.13, "most_kinetic_energy_of_another_atom_eV": 74.0, "stored_energy_eV": 21.48, "fs": 559, "steps": 325, "drift_in_energy_as_percent_of_the_kick": -1.4}], "course_of_the_weakest_damaging_kick_in_r²SCAN": {"kick_eV": 97.2, "columns": ["fs", "the struck atom's distance from its site, Å", "its kinetic energy, eV", "the cell's potential energy, eV"], "rows": [[2.29, 0.87, 64.96, 31.08], [3.22, 1.11, 23.42, 64.93], [4.92, 1.2, 6.15, 38.69], [7.53, 0.88, 21.47, 8.49], [10.69, 0.62, 23.07, 14.1], [15.9, 1.03, 18.51, 37.55], [23.81, 2.09, 13.35, 32.05], [36.34, 3.27, 2.62, 58.17], [54.68, 3.62, 2.05, 64.94], [80.24, 3.62, 2.13, 58.95], [121.09, 3.09, 0.62, 51.57], [181.48, 2.52, 0.04, 50.52], [271.62, 2.32, 0.5, 42.65], [404.99, 2.17, 0.88, 33.24]], "highest_potential_energy": {"eV": 71.26, "as_percent_of_the_kick": 73, "fs": 66.1, "the_struck_atom's_distance_from_its_site_Å": 3.66}, "most_kinetic_energy_of_another_atom": {"element": "Si", "eV": 67.31, "fs": 6.5}, "closest_approaches_Å": {"C–C": 1.12, "C–Si": 0.82, "Si–Si": 1.7}, "error_of_the_PAW_files_for_two_free_atoms_that_close_as_percent_of_the_kick": {"C–C": 0.0, "C–Si": 0.6, "Si–Si": 0.0}}, "what_it_leaves_in_r²SCAN": {"kick_eV": 97.2, "the_struck_atom_ends": "on a site of Si, 2.3 Å from its start", "empty_sites": [{"element": "C", "from_the_struck_atom's_site_Å": 0.0}], "atoms_out_of_place": 4, "those_atoms": [{"atom": "another Si (number 176)", "moved_Å": 3.28, "nearest_site": "C", "from_that_site_Å": 0.31, "from_the_nearest_empty_site_or_its_periodic_image_Å": 5.16, "neighbours_Å": [["C", 1.88], ["Si", 2.15], ["Si", 2.17], ["Si", 2.28], ["Si", 2.29]]}, {"atom": "the struck C (number 4)", "moved_Å": 2.32, "nearest_site": "Si", "from_that_site_Å": 0.44, "from_the_nearest_empty_site_or_its_periodic_image_Å": 2.32, "neighbours_Å": [["C", 1.55], ["C", 1.55], ["C", 1.59]]}, {"atom": "another C (number 61)", "moved_Å": 2.16, "nearest_site": "C", "from_that_site_Å": 1.09, "from_the_nearest_empty_site_or_its_periodic_image_Å": 5.91, "shares_that_site_with_number": 189, "neighbours_Å": [["C", 1.49], ["Si", 1.79], ["Si", 1.88], ["Si", 1.89]]}, {"atom": "another C (number 189)", "moved_Å": 0.56, "nearest_site": "C", "from_that_site_Å": 0.56, "from_the_nearest_empty_site_or_its_periodic_image_Å": 5.49, "shares_that_site_with_number": 61, "neighbours_Å": [["C", 1.49], ["Si", 1.79], ["Si", 1.84], ["Si", 1.85]]}], "atoms_that_took_a_like_atom's_site": 1, "stored_energy_eV": 17.92, "stored_as_percent_of_the_kick": 18}, "energies_by_method": {"about": "Single points in VASP, without spin, on the r²SCAN structures from the kick of 97.2 eV, each less the perfect cell's energy in the same method. They show how far the methods agree on the energies behind the threshold, and aren't thresholds themselves.", "potential_energy_of_its_highest_frame": {"r²SCAN": {"eV": 71.26}, "PBEsol": {"eV": 65.69, "percent_over_r²SCAN": -7.8}, "RPBE": {"eV": 67.49, "percent_over_r²SCAN": -5.3}, "HSE06": {"eV": 71.78, "percent_over_r²SCAN": 0.7}, "with_other_settings": {"r²SCAN on four k-points": {"eV": 70.93, "percent_over_r²SCAN": -0.5}}, "the_methods_agree_on_its_sign": true}, "energy_stored_in_the_relaxed_damage": {"r²SCAN": {"eV": 17.92}, "PBEsol": {"eV": 16.05, "percent_over_r²SCAN": -10.4}, "RPBE": {"eV": 16.6, "percent_over_r²SCAN": -7.4}, "HSE06": {"eV": 17.89, "percent_over_r²SCAN": -0.2}, "with_other_settings": {"r²SCAN on four k-points": {"eV": 17.92, "percent_over_r²SCAN": 0.0}}, "the_methods_agree_on_its_sign": true}, "spin": "In r²SCAN, from parallel moments on the atoms around the damage, spin lowers its energy by 0.20 eV (1%), with a net moment of 2.0 μB."}, "projectiles_from_r²SCAN's_threshold_for_any_damage": {"about": "The least energy with which each could hand a free atom of this element 93.0 eV, in one head-on collision. These aren't a real ion's thresholds: it loses energy on its way in and pushes on several atoms at once, but in a compound can hand on more by way of another element's atom.", "ions_eV": {"H": 325.0, "He": 124.0, "B": 93.3, "F": 98.0, "Ar": 131.0, "As": 195.0, "Xe": 303.0}, "electron_keV": 373.0}, "structures": {"about": "Lengths are in Å, positions are Cartesian, and atoms are counted from 0.", "primitive_cell": {"symbols": ["Si", "Si", "Si", "Si", "C", "C", "C", "C"], "cell": [[3.0771, 0.0, 0.0], [-1.5386, 2.6649, 0.0], [0.0, 0.0, 10.075]], "positions": [[1.5386, 2.6649, 10.0748], [0.0, 0.0, 5.0373], [0.0, 1.7766, 2.519], [1.5386, 0.8883, 7.5565], [0.0, 0.0, 1.8881], [0.0, 0.0, 6.9256], [0.0, 1.7766, 4.4136], [1.5386, 0.8883, 9.4511]]}, "struck_atom_of_the_primitive_cell": 4, "supercell_in_primitive_vectors": [[-3, 0, 1], [3, 0, 1], [5, 4, 0]], "struck_atom_of_the_supercell": {"number": 4, "starts_at": [-6.155, 0.0, 11.963]}, "supercell_after_the_kick_of_97.2_eV": {"symbols": ["Si", "Si", "Si", "Si", "C", "C", "C", "C", "Si", "Si", "Si", "Si", "C", "C", "C", "C", "Si", "Si", "Si", "Si", "C", "C", "C", "C", "Si", "Si", "Si", "Si", "C", "C", "C", "C", "Si", "Si", "Si", "Si", "C", "C", "C", "C", "Si", "Si", "Si", "Si", "C", "C", "C", "C", "Si", "Si", "Si", "Si", "C", "C", "C", "C", "Si", "Si", "Si", "Si", "C", "C", "C", "C", "Si", "Si", "Si", "Si", "C", "C", "C", "C", "Si", "Si", "Si", "Si", "C", "C", "C", "C", "Si", "Si", "Si", "Si", "C", "C", "C", "C", "Si", "Si", "Si", "Si", "C", "C", "C", "C", "Si", "Si", "Si", "Si", "C", "C", "C", "C", "Si", "Si", "Si", "Si", "C", "C", "C", "C", "Si", "Si", "Si", "Si", "C", "C", "C", "C", "Si", "Si", "Si", "Si", "C", "C", "C", "C", "Si", "Si", "Si", "Si", "C", "C", "C", "C", "Si", "Si", "Si", "Si", "C", "C", "C", "C", "Si", "Si", "Si", "Si", "C", "C", "C", "C", "Si", "Si", "Si", "Si", "C", "C", "C", "C", "Si", "Si", "Si", "Si", "C", "C", "C", "C", "Si", "Si", "Si", "Si", "C", "C", "C", "C", "Si", "Si", "Si", "Si", "C", "C", "C", "C", "Si", "Si", "Si", "Si", "C", "C", "C", "C"], "cell": [[-9.2314, 0.0, 10.075], [9.2314, 0.0, 10.075], [9.2314, 10.6595, 0.0]], "positions": [[-4.6, 2.67, 20.12], [-6.19, -0.03, 15.01], [-6.13, 1.73, 12.38], [-4.63, 0.87, 17.59], [-8.02, -1.12, 12.78], [-6.17, -0.02, 16.93], [-6.16, 1.72, 14.37], [-4.61, 0.89, 19.48], [-1.52, 2.65, 20.15], [-3.08, 0.0, 15.11], [-3.06, 1.8, 12.61], [-1.54, 0.87, 17.63], [-3.06, 0.03, 12.0], [-3.09, -0.01, 16.99], [-3.08, 1.78, 14.49], [-1.49, 0.87, 19.54], [-3.06, 5.31, 20.19], [-4.64, 2.64, 15.07], [-4.62, 4.46, 12.6], [-3.07, 3.52, 17.62], [-4.58, 2.7, 11.97], [-4.63, 2.65, 16.97], [-4.64, 4.44, 14.49], [-3.06, 3.54, 19.52], [1.54, 2.68, 10.05], [-0.02, -0.02, 5.01], [0.06, 1.72, 2.54], [1.55, 0.88, 7.52], [0.18, -0.14, 1.99], [0.04, -0.02, 6.9], [0.0, 1.77, 4.41], [1.54, 0.9, 9.41], [1.53, 2.69, 20.15], [0.0, 0.0, 15.1], [0.0, 1.79, 12.58], [1.43, 0.87, 17.68], [0.0, 0.01, 11.94], [-0.04, -0.04, 16.99], [-0.01, 1.78, 14.48], [1.52, 0.91, 19.56], [0.0, 5.34, 20.15], [-1.55, 2.67, 15.11], [-1.55, 4.46, 12.61], [0.0, 3.55, 17.63], [-1.53, 2.68, 11.96], [-1.53, 2.64, 17.0], [-1.57, 4.45, 14.5], [0.0, 3.57, 19.52], [-1.52, 8.0, 20.19], [-3.12, 5.35, 15.13], [-3.11, 7.13, 12.6], [-1.56, 6.21, 17.65], [-3.09, 5.35, 11.97], [-3.08, 5.3, 17.02], [-3.16, 7.16, 14.52], [-1.54, 6.23, 19.55], [4.66, 2.72, 20.17], [3.08, 0.06, 14.74], [3.08, 1.83, 12.52], [4.88, 1.03, 17.75], [3.06, 0.03, 11.89], [4.11, -1.83, 16.51], [3.07, 1.87, 14.39], [4.71, 0.95, 19.61], [3.08, 5.33, 20.13], [1.53, 2.67, 15.1], [1.52, 4.46, 12.61], [3.09, 3.54, 17.64], [1.52, 2.69, 11.93], [1.55, 2.64, 16.99], [1.51, 4.45, 14.5], [3.09, 3.55, 19.53], [1.54, 8.0, 20.12], [-0.03, 5.33, 15.13], [-0.06, 7.11, 12.65], [1.53, 6.21, 17.62], [-0.01, 5.35, 11.98], [-0.01, 5.32, 17.01], [-0.07, 7.1, 14.52], [1.54, 6.22, 19.51], [0.02, 10.67, 20.13], [-1.6, 8.01, 15.15], [-1.53, 9.76, 12.61], [-0.01, 8.88, 17.63], [-1.57, 7.99, 11.98], [-1.57, 7.99, 17.03], [-1.57, 9.77, 14.49], [0.0, 8.89, 19.52], [7.72, 2.69, 20.14], [6.13, 0.01, 15.1], [6.17, 1.78, 12.58], [7.76, 0.89, 17.62], [6.21, 0.02, 11.89], [6.26, -0.01, 17.03], [6.16, 1.79, 14.48], [7.73, 0.91, 19.52], [6.16, 5.35, 20.15], [4.63, 2.68, 15.1], [4.62, 4.46, 12.6], [6.2, 3.6, 17.62], [4.64, 2.68, 11.93], [4.67, 2.74, 17.0], [4.62, 4.45, 14.49], [6.19, 3.59, 19.52], [4.61, 7.99, 20.11], [3.07, 5.32, 15.12], [3.05, 7.15, 12.65], [4.62, 6.21, 17.62], [3.05, 5.36, 12.0], [3.07, 5.32, 17.0], [3.06, 7.1, 14.52], [4.62, 6.21, 19.51], [3.07, 10.67, 20.09], [1.5, 7.97, 15.1], [3.11, 10.88, 10.25], [3.06, 8.88, 17.6], [1.45, 8.15, 12.13], [1.52, 7.99, 16.98], [1.45, 9.7, 14.3], [3.07, 8.89, 19.49], [9.23, 5.35, 20.17], [7.7, 2.66, 15.11], [7.72, 4.41, 12.6], [9.24, 3.54, 17.61], [7.74, 2.62, 11.96], [7.71, 2.67, 16.99], [7.71, 4.44, 14.49], [9.25, 3.58, 19.51], [7.68, 8.0, 20.16], [6.17, 5.33, 15.11], [6.17, 7.09, 12.62], [7.7, 6.22, 17.64], [6.18, 5.31, 11.99], [6.17, 5.36, 17.0], [6.16, 7.1, 14.5], [7.7, 6.23, 19.53], [6.18, 10.67, 20.1], [4.61, 7.98, 15.12], [4.68, 9.73, 12.63], [6.14, 8.87, 17.62], [4.62, 7.97, 12.01], [4.61, 7.99, 17.0], [4.61, 9.75, 14.49], [6.15, 8.88, 19.51], [12.31, 5.33, 20.2], [10.78, 2.64, 15.07], [10.77, 4.44, 12.59], [12.31, 3.54, 17.62], [10.76, 2.67, 11.95], [10.78, 2.65, 16.97], [10.78, 4.44, 14.49], [12.31, 3.56, 19.52], [10.73, 8.05, 20.3], [9.24, 5.33, 15.12], [9.24, 7.1, 12.61], [10.74, 6.17, 17.68], [9.24, 5.33, 11.96], [9.22, 5.31, 17.01], [9.24, 7.11, 14.51], [10.78, 6.26, 19.6], [9.28, 10.63, 20.22], [7.7, 7.99, 15.12], [7.71, 9.77, 12.61], [9.2, 8.86, 17.66], [7.7, 7.99, 11.99], [7.68, 7.99, 17.01], [7.69, 9.77, 14.5], [9.23, 8.88, 19.56], [13.87, 8.01, 20.2], [12.3, 5.34, 15.11], [12.28, 7.1, 12.54], [13.84, 6.11, 17.73], [12.3, 5.32, 11.94], [12.29, 5.31, 17.01], [12.27, 7.09, 14.42], [13.86, 6.18, 19.62], [12.55, 10.5, 16.89], [10.79, 8.0, 15.13], [10.75, 9.76, 12.53], [12.19, 8.53, 17.98], [10.76, 7.99, 11.92], [10.7, 7.92, 17.06], [10.74, 9.76, 14.42], [12.29, 8.99, 19.8], [15.44, 10.7, 20.22], [13.71, 8.16, 14.89], [13.88, 9.81, 12.42], [15.41, 8.9, 17.78], [13.83, 8.0, 11.91], [13.86, 7.9, 17.56], [13.88, 9.88, 14.22], [15.43, 8.94, 19.65]]}}, "run_times": ["r²SCAN relaxation of the crystal's own cell in VASP (8 atoms): 116 s on 16 vCPUs (AMD EPYC).", "r²SCAN relaxation in VASP (192 atoms): 622 s on 32 vCPUs (AMD EPYC).", "a leg of a r²SCAN trajectory in VASP, 31 runs (192 atoms): 819 to 3,743 s each on 32 vCPUs (AMD EPYC, Intel Xeon).", "r²SCAN relaxation after a trajectory, in VASP, 2 runs (192 atoms): 568 to 647 s each on 32 vCPUs (AMD EPYC, Intel Xeon).", "single points in VASP (r²SCAN, PBEsol, RPBE), 3 runs (192 atoms): 243 to 808 s each on 32 vCPUs (AMD EPYC, Intel Xeon).", "single point in VASP (r²SCAN), 4 runs (192 atoms): 266 to 722 s each on 32 vCPUs (AMD EPYC, Intel Xeon).", "single points in VASP (r²SCAN, HSE06), 3 runs (192 atoms): 1,263 to 1,670 s each on 32 vCPUs (AMD EPYC).", "r²SCAN single point in VASP, with Bader's charges by critic2 (192 atoms): 201 s on 32 vCPUs (AMD EPYC)."]}